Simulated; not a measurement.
{"formula": "NaYTe4O10", "space_group": "P4_2/nbc", "property": "the band gap as a Kohn–Sham gap plus an explicit derivative discontinuity", "method": {"name": "the GLLB-SC potential, starting from the crystal as relaxed in r²SCAN", "program": "GPAW 26.7.0", "run_in": "GLLB-SC", "in_general": "Kuisma and colleagues' potential (2010) models exact exchange, and jumps when an electron is added. It runs self-consistently on the ground state's structure, in any antiferromagnetic order, without spin–orbit coupling. Against measured gaps (Tran and Blaha's list, 2017), at measured cells, ours err by 0.35 eV without bias for 29 common s–p semiconductors. They average 0.8 eV too high for 19 wide-gap insulators, and 0.9 too low for four copper(I) compounds. GPAW gives the levels and the discontinuity, and our own scripts find the band edges. Any check in JDFTx uses pseudopotentials from an atomic solver of our own, since it can't read GPAW's files."}, "values": {"band_gap_in_GLLB-SC_in_eV": 5.37, "excess_of_the_least_direct_gap_over_the_band_gap_in_GLLB-SC_in_eV": 0}, "structure": {"origin_choice": 2, "cell": {"a": 8.987, "c": 13.429}, "sites": [["Na", "4c", 0.25, 0.25, 0.25], ["Y", "4a", 0.25, 0.25, 0], ["Te", "16k", 0.0343, 0.5574, 0.1208], ["O", "8j", 0.5473, 0.5473, 0.25], ["O", "16k", 0.0299, 0.1245, 0.9477], ["O", "16k", 0.0936, 0.1695, 0.3716]], "relaxed_in": "r²SCAN", "starting_structure": "a measured one from the Crystallography Open Database"}, "notes_on_the_results": {"notes": ["Band gap in GLLB-SC, by GPAW, on the structure that r²SCAN gave: 5.37 eV, direct, at Γ.", "The Kohn–Sham levels lie 3.97 eV apart, and the derivative discontinuity raises the empty ones by 1.40 eV.", "Band gap in r²SCAN itself, by our DFT code in the ground state: 3.74 eV, direct, at Γ."]}, "run_times": {"this_calculation": ["GPAW, GLLB-SC ground state and band-edge search (64 atoms, 8 k-points): 6.1 h on 16 vCPUs (AMD EPYC)."]}}